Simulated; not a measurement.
{"formula": "LiGaBr4", "space_group": "P2_1/c", "property": "Seebeck coefficient against doping and temperature", "of": {"carriers": "electrons"}, "method": {"name": "Boltzmann equation at a constant relaxation time, on HSE06's bands with spin–orbit coupling, as our own script fitted them to its levels and r²SCAN's", "program": "The DFT code and BoltzTraP2 26.3.1", "known_error": "In our only tests with gaps over 1 eV in r²SCAN, on three oxides and TiCoSb, whose gaps reach 2.2 eV, it fell short of all 14 measured coefficients, typically by a third. Our checks add no k-points between the lines that a note describes, so a value can occasionally be off by several times what they show, above all where many bands cross near an edge, as in a supercell."}, "notes": ["Each mass is that of one parabolic band with as many electrons and the same conductivity or Seebeck coefficient.", "The values without an axis are for grains of all orientations side by side. In so low a symmetry the axes are the conductivity's principal ones, which are found anew at each doping and temperature.", "While one sign of carrier conducts, the coefficient depends on how the relaxation time changes with energy, and not on its length. The second set of values has scattering in proportion to the density of states, which in doped crystals missed measurements by more, nearly always falling short, and sometimes had the wrong sign.", "The highest power factor is sought among the dopings of 10¹⁷ to 10²¹ per cm³ that give the coefficient the carriers' own sign, and leave the Fermi level within 0.5 eV of the gap.", "Doping only moves the Fermi level in the static crystal's bands, which is crude at 10²¹ per cm³. Phonon drag and polarons are left out, and whether the crystal can be so doped or so heated isn't calculated.", "The remaining notes are on the crystal's structure and ground state.", "The gap of a halide in r²SCAN+rVV10 is typically 25 to 35% too narrow, by our tests."], "values": {"net_doping_per_cm3": [1e+18, 1e+19, 1e+20, 1e+21], "seebeck_coefficient_microvolt_per_K": {"300 K": [-409, -219, -74, -33], "600 K": [-507, -311, -139, -57], "900 K": [-577, -380, -198, -82]}, "seebeck_coefficient_with_scattering_by_density_of_states_microvolt_per_K": {"300 K": [-357, -169, -34, 60], "600 K": [-443, -248, -74, 50], "900 K": [-502, -305, -118, 30]}, "seebeck_coefficient_by_axis_microvolt_per_K": {"best conducting": {"300 K": [-413, -222, -80, -56], "600 K": [-519, -324, -157, -86], "900 K": [-602, -406, -227, -111]}, "second": {"300 K": [-406, -215, -69, null], "600 K": [-494, -298, -120, null], "900 K": [-549, -352, -163, null]}, "third": {"300 K": [-407, -216, -68, 49], "600 K": [-495, -299, -119, null], "900 K": [-548, -350, -161, null]}}, "conductivity_over_relaxation_time_1e18_per_ohm_m_s": {"300 K": [0.052, 0.51, 4.3, 16], "600 K": [0.044, 0.43, 3.7, 15], "900 K": [0.033, 0.32, 2.8, 14]}, "conductivity_over_relaxation_time_by_axis_1e18_per_ohm_m_s": {"best conducting": {"300 K": [0.072, 0.71, 6.4, 37], "600 K": [0.064, 0.64, 5.8, 34], "900 K": [0.052, 0.52, 4.8, 31]}, "second": {"300 K": [0.042, 0.41, 3.3, null], "600 K": [0.034, 0.33, 2.7, 6.0], "900 K": [0.023, 0.22, 1.9, 5.3]}, "third": {"300 K": [0.041, 0.4, 3.3, 5.8], "600 K": [0.033, 0.33, 2.7, 5.6], "900 K": [0.023, 0.22, 1.8, 5.1]}}, "fermi_level_above_the_conduction_band_bottom_eV": {"300 K": [-0.06, 0.01, 0.13, 0.36], "600 K": [-0.18, -0.05, 0.1, 0.34], "900 K": [-0.33, -0.15, 0.05, 0.31]}, "conductivity_mass_in_electron_masses": {"300 K": [0.54, 0.55, 0.65, 1.7], "600 K": [0.64, 0.65, 0.76, 1.8], "900 K": [0.86, 0.87, 1.0, 2.0]}, "seebeck_mass_in_electron_masses": {"300 K": [0.52, 0.52, 0.55, 1.1], "600 K": [0.55, 0.56, 0.59, 0.97], "900 K": [0.64, 0.64, 0.68, 0.95]}, "highest_power_factor_over_relaxation_time_1e10_W_per_m_K2_s": {"300 K": 2.9, "600 K": 7.2, "900 K": 12}, "doping_at_that_power_factor_per_cm3": {"300 K": 3e+19, "600 K": 9e+19, "900 K": 2e+20}, "seebeck_coefficient_at_that_power_factor_microvolt_per_K": {"300 K": -139, "600 K": -148, "900 K": -154}, "gap_of_these_bands_eV": 4.55}, "structure": {"cell": {"a": 7.38, "b": 6.736, "c": 13.48, "beta": 92.85}, "sites": [["Li", "4e", 0.1482, 0.0088, 0.3733], ["Ga", "4e", 0.2984, 0.1772, 0.5998], ["Br", "4e", 0.0632, 0.1745, 0.187], ["Br", "4e", 0.1892, 0.6474, 0.067], ["Br", "4e", 0.3122, 0.1726, 0.945], ["Br", "4e", 0.4315, 0.6867, 0.8052]], "relaxed_in": "r²SCAN+rVV10", "starting_structure": "a calculated one from the Materials Project"}, "ground_state": {"method": "r²SCAN+rVV10", "program": "dft", "energy_above_hull_meV_per_atom": 0, "magnetic_order": "none"}, "notes_on_the_results": {"notes": ["The bands are r²SCAN's, corrected by a fit to HSE06's own levels at 35 k-points. Near the edges the fit misses a point that is left out of it by about 2 meV, on average.", "The bands have a gap of 4.55 eV, against a gap of 3.87 eV in r²SCAN with spin–orbit coupling.", "The sums count the calculated bands' states within 1.2 eV of the band edges, with BoltzTraP2's limit on the Fermi function's argument (fd._FD_XMAX) set to 60. For the second set, our script finds the mean squared velocity at each energy in bins of 0.005 meV, on up to eight randomly shifted k-meshes.", "BoltzTraP2 interpolated the bands from 328 k-points that symmetry leaves distinct, and misses further points near the edges by about 2 meV. The crystal's lattice planes lie up to 13.5 Å apart, so each k-point near a band edge was put on a line of 16 across the zone, at right angles to those planes. As a check, the sums were repeated with lines of half as many, and with a Fourier series that is smoother from one line to the next, each time with other random shifts. That changes the given tables of Seebeck coefficients and conductivities by 5% or less, with a coefficient's size taken as at least 86 μV/K and at most 500. Any that it changes by over 5%, or doesn't give, is null, as is an axis's coefficient wherever its conductivity is. So is any mass or power factor that rests on one, or itself changes by over 10%, or whose best doping isn't settled."]}, "run_times": {"this_property": ["r²SCAN single point (24 atoms, 18 k-points): 14 s on 4 vCPUs (AMD EPYC).", "r²SCAN single point (24 atoms, 60 k-points): 12 s on 16 vCPUs (AMD EPYC).", "r²SCAN single point with band energies, 4 runs (24 atoms, 18 k-points): from 7 s (bands at 10 k-points) to 17 s (bands at 66 k-points) on 16 vCPUs (AMD EPYC), summing to 42 s.", "r²SCAN+SOC single point with band energies, 4 runs (24 atoms, 18 k-points): from 12 s (bands at 5 k-points) to 39 s (bands at 18 k-points) on 16 vCPUs, summing to 2.0 min.", "Gaussian-process model of a hybrid's correction to the bands, 3 runs: 1 to 2 s each on 4 vCPUs (AMD EPYC), summing to 5 s.", "HSE06+SOC single point with band energies, 4 runs (24 atoms, 8 k-points, light settings): from 2.0 min to 4.5 min (both of those: bands at 9 k-points) on 32 vCPUs (Intel Xeon), summing to 13 min.", "r²SCAN+SOC single point with band energies, 4 runs (24 atoms, 18 k-points): from 2.3 min (bands at 68 k-points) to 7.2 min (bands at 69 k-points) on 16 vCPUs (Intel Xeon), summing to 16 min.", "BoltzTraP2, band interpolation and Boltzmann transport, 3 runs (24 atoms, 24 bands): from 23 s (166 irreducible k-points) to 34 s (328 irreducible k-points) on 4 vCPUs (AMD EPYC), summing to 90 s.", "Together these used 12 vCPU-hours."]}}